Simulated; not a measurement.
{"material": "HfO2 with Y on 6.25% of the cation sites and compensating vacancies on 1.56% of the O sites, as a (001) film at -1% biaxial strain", "series": ["Fluorite oxides with 2 Y on cation sites and 1 anion vacancy, in a cell of 32 formula units, as a (001) film at -1% strain: the host changes", "HfO2 with 2 X on cation sites and 1 anion vacancy, in a cell of 32 formula units, as a (001) film at -1% strain: the element X changes", "HfO2 with 2 Y on cation sites and 1 anion vacancy, in a cell of 32 formula units, as a (001) film: the strain changes"], "method": "Plane-wave PAW DFT in our DFT code, with static nuclei, in a neutral periodic cell of 32 formula units, Hf30Y2O63. Structures were searched with the learned potential PET-MAD, which also proposed the steps, and relaxed on r²SCAN+rVV10's forces at the k-point (¼, ¼, ¼). Values in r²SCAN, PBEsol and LDA are each relaxed again in that functional, on its own lattice, and HSE06's are single points on the r²SCAN+rVV10 structures. Energies, gaps and charges are taken on four k-points that include Γ, after a search for lower electronic states, which also tries spin in the main method, and in the others if the gap is narrow. A gap is between the last filled and the first empty level there, a defect's included. The smooth cutoff is centred at 570 eV, or 510 eV in HSE06. The film is a bulk cell with no surfaces, whose plane is held at this strain from the same composition's stress-free polar phase (positive is tensile). It can stretch and shear out of that plane. The polar phase's long axis is a, its polar and spacer layers alternate along b, and its polar axis is c. Space groups are those of the pure oxides. Each phase was tested for a plateau by relaxing its atoms further, towards 0.001 eV/Å, and then its cell if they moved, and any fall of over 0.5 meV per formula unit was kept. The cations are in one fixed quasi-random arrangement. Coordinations are Hoppe's effective ones, with their weighted bond lengths. PET-MAD tried each compensating vacancy or guest anion on each site in turn, separately in each stress-free phase. The search for the tetragonal phase leans against forms in which Hf and Zr lose their eighth bond, and of two searches for a sevenfold phase, one that keeps it whole is preferred to one that half collapses. Each rival phase is clamped to the same plane, in the lowest of the orientations that fit it best. The polar phase has the film's named orientation, and is listed again in its own lowest one, which is the fair match for its rivals. Lattices are in the first one's axes. The orientations that are tried follow the pure phase's shape and symmetry, so with dopants or vacancies an untried one can lie lower. The other methods keep the main one's orientations, which needn't be their lowest, as the functionals differ in how far they favour a denser one. A phase that wasn't found may last in an orientation that fits less well. Two cells' levels are lined up by the mean electrostatic potential at their O atoms. There is no vibrational, surface or interface energy.", "known_errors": ["The checks against measurements give mean differences, for r²SCAN+rVV10 unless another method is named. Our marks were set beforehand. A value's is in brackets, and changes between compositions or stresses have to be within 50% of their size, with 80% going the right way.", "The polar phase's lattice constants, against measured ones of HfO2 with Ce, Y or Zr and of ZrO2: 0.6% off on 16 values (mark 1%). This met our marks.", "The HSE06 gap, against a film of Hf0.5Zr0.5O2: 6% too high on 1 value (mark 10%). This met our marks.", "The tetragonal phase's energy over the monoclinic's at 0 K, against the heats of that change in hot HfO2 and ZrO2: 28% too high on 2 values (mark 30%); the change is 98% off. This missed our marks.", "Whether the dopants with which one lab found a high remanent polarisation (Y, La, Sr, Ba, Nd, Sm and Er) favour polar over monoclinic HfO2, at 6.25%, more than those with a low one (Al, Ga, In, Mg, Co and Ni): 42 of 42 pairs go the right way. This met our marks. The order within either group wasn't tested.", "Which way HfO2's phases move with more Y, Sr, Ba, Mg or Ce, against experiment: 5 of 6 go the right way. This met our marks. The wrong one is Mg's.", "Other dopants weren't checked, nor the effects of vacancies or strain.", "VASP's r²SCAN+rVV10 differs by 6% on 23 energies (of 36 meV per formula unit on average).", "In undoped crystals, on 33 energies (of 47 meV per formula unit on average), the differences from the RPA are 6% for r²SCAN+rVV10, 33% for r²SCAN, 13% for PBEsol, 35% for LDA and 50% for HSE06.", "A doped cell's stress-free phases are searched twice, the second time harder. So a lower form may remain.", "Another quasi-random arrangement of the dopants changed 84 energies between phases by 24% on average, and 28 meV per formula unit at most."], "energy_over_the_polar_phase_meV_per_formula_unit": {"monoclinic (P2₁/c)": {"r²SCAN+rVV10": -24.0, "r²SCAN": -38.7, "PBEsol": -39.0, "LDA": -27.9, "HSE06": -43.8, "methods_agree_on_the_sign": "yes"}, "antipolar orthorhombic (Pbca)": {"r²SCAN+rVV10": -18.5, "r²SCAN": -16.2, "PBEsol": -14.0, "LDA": -13.4, "HSE06": -14.3, "methods_agree_on_the_sign": "yes"}, "tetragonal (P4₂/nmc)": {"r²SCAN+rVV10": 43.1, "r²SCAN": 44.5, "PBEsol": 39.6, "LDA": 28.9, "HSE06": 38.7, "methods_agree_on_the_sign": "yes"}, "best-oriented polar": {"r²SCAN+rVV10": 0.0, "r²SCAN": 0.0, "PBEsol": 0.0, "LDA": 0.0, "HSE06": 0.0, "methods_agree_on_the_sign": "too close to tell"}}, "lowest_of_these": {"r²SCAN+rVV10": "monoclinic", "r²SCAN": "monoclinic", "PBEsol": "monoclinic", "LDA": "monoclinic", "HSE06": "monoclinic"}, "changes": {"from": "HfO2 with Y on 6.25% of the cation sites and compensating vacancies on 1.56% of the O sites, as a (001) film at 0% biaxial strain", "the monoclinic (P2₁/c) phase's energy over that of the polar phase in the film's named orientation, in meV per formula unit": {"r²SCAN+rVV10": 3.4, "r²SCAN": 2.6, "PBEsol": 3.8, "LDA": 4.6, "HSE06": 3.2, "methods_agree_on_the_sign": "yes"}, "the antipolar orthorhombic (Pbca) phase's energy over that of the polar phase in the film's named orientation, in meV per formula unit": {"r²SCAN+rVV10": -3.9, "r²SCAN": -4.3, "PBEsol": -3.5, "LDA": -3.1, "HSE06": -4.1, "methods_agree_on_the_sign": "yes"}, "the tetragonal (P4₂/nmc) phase's energy over that of the polar phase in the film's named orientation, in meV per formula unit": {"r²SCAN+rVV10": -2.9, "r²SCAN": -0.9, "PBEsol": -1.7, "LDA": -10.2, "HSE06": -1.5, "methods_agree_on_the_sign": "too close to tell", "note": "In the other case the tetragonal cell has lost many of its eighth bonds."}, "the best-oriented polar phase's energy over that of the polar phase in the film's named orientation, in meV per formula unit": {"r²SCAN+rVV10": 0.0, "r²SCAN": 0.0, "PBEsol": 0.0, "LDA": 0.0, "HSE06": 0.0, "methods_agree_on_the_sign": "too close to tell"}, "the polar phase's gap, in eV": {"r²SCAN+rVV10": 0.0, "r²SCAN": 0.0, "PBEsol": 0.0, "LDA": -0.01, "HSE06": 0.0, "methods_agree_on_the_sign": "too close to tell"}, "the polar phase's last filled and first empty levels, in eV": {"HSE06": [0.02, 0.02]}}, "phases": {"polar orthorhombic (Pca2₁)": {"search": "PET-MAD relaxed 17 starts, of which 17 kept this phase, and r²SCAN+rVV10 refined 1.", "r²SCAN+rVV10": {"a_b_c_A": [5.192, 4.984, 5.106], "angles_deg": [89.7, 89.9, 90.0], "volume_per_cation_site_A3": 33.03, "by_element": {"Y": {"coordination": 6.4, "bond_A": 2.245, "bader_charge_e": 2.23}, "Hf": {"coordination": 6.7, "bond_A": 2.122, "bader_charge_e": 2.73}, "O": {"coordination": 3.4, "bond_A": 2.125, "bader_charge_e": -1.37}}, "mean_anion_shifts_from_fluorite_A": {"tetragonal_along_a": 0.335, "polar_along_c": 0.278, "antipolar_along_c": 0.278}, "mean_stress_in_the_plane_GPa": -4.8, "rms_shift_from_the_pure_phase_A": 0.1}, "r²SCAN": {"a_b_c_A": [5.208, 4.995, 5.121], "angles_deg": [89.7, 89.9, 90.0]}, "PBEsol": {"a_b_c_A": [5.189, 4.983, 5.105], "angles_deg": [89.7, 89.9, 90.0]}, "LDA": {"a_b_c_A": [5.142, 4.943, 5.062], "angles_deg": [89.7, 89.9, 90.0]}, "gap_eV": {"r²SCAN+rVV10": 3.82, "r²SCAN": 3.91, "PBEsol": 3.42, "LDA": 3.37, "HSE06": 4.94}, "lowest_sites_found": [{"what": "anion vacancy", "bonded_sites": ["Hf", "Hf", "Y"], "nearest_dopant_A": 2.0}]}, "monoclinic (P2₁/c)": {"search": "PET-MAD relaxed 20 starts, of which 20 kept this phase, and r²SCAN+rVV10 refined 4.", "r²SCAN+rVV10": {"a_b_c_A": [5.192, 4.984, 5.305], "angles_deg": [98.3, 90.0, 90.0], "volume_per_cation_site_A3": 33.96, "by_element": {"Y": {"coordination": 6.3, "bond_A": 2.225, "bader_charge_e": 2.22}, "Hf": {"coordination": 6.6, "bond_A": 2.115, "bader_charge_e": 2.71}, "O": {"coordination": 3.4, "bond_A": 2.12, "bader_charge_e": -1.36}}, "mean_stress_in_the_plane_GPa": -5.3}, "r²SCAN": {"a_b_c_A": [5.208, 4.995, 5.337], "angles_deg": [98.4, 90.0, 90.0]}, "PBEsol": {"a_b_c_A": [5.189, 4.983, 5.32], "angles_deg": [98.6, 90.0, 90.0]}, "LDA": {"a_b_c_A": [5.142, 4.943, 5.271], "angles_deg": [98.6, 90.0, 90.0]}, "gap_eV": {"r²SCAN+rVV10": 4.03, "r²SCAN": 4.11, "PBEsol": 3.61, "LDA": 3.53, "HSE06": 5.15}, "last_filled_and_first_empty_levels'_shifts_from_the_polar_phase_eV": {"HSE06": [-0.09, 0.12]}, "lowest_sites_found": [{"what": "anion vacancy", "bonded_sites": ["Hf", "Hf", "Y"], "nearest_dopant_A": 2.0}]}, "antipolar orthorhombic (Pbca)": {"search": "PET-MAD relaxed 20 starts, of which 20 kept this phase, and r²SCAN+rVV10 refined 3.", "r²SCAN+rVV10": {"a_b_c_A": [5.192, 4.984, 5.098], "angles_deg": [89.6, 90.4, 90.0], "volume_per_cation_site_A3": 32.98, "by_element": {"Y": {"coordination": 6.9, "bond_A": 2.275, "bader_charge_e": 2.25}, "Hf": {"coordination": 6.7, "bond_A": 2.12, "bader_charge_e": 2.72}, "O": {"coordination": 3.4, "bond_A": 2.125, "bader_charge_e": -1.37}}, "mean_stress_in_the_plane_GPa": -3.8}, "r²SCAN": {"a_b_c_A": [5.208, 4.995, 5.113], "angles_deg": [89.6, 90.4, 90.0]}, "PBEsol": {"a_b_c_A": [5.189, 4.983, 5.097], "angles_deg": [89.6, 90.4, 90.0]}, "LDA": {"a_b_c_A": [5.142, 4.943, 5.055], "angles_deg": [89.6, 90.4, 90.0]}, "gap_eV": {"r²SCAN+rVV10": 4.42, "r²SCAN": 4.49, "PBEsol": 3.92, "LDA": 3.89, "HSE06": 5.53}, "last_filled_and_first_empty_levels'_shifts_from_the_polar_phase_eV": {"HSE06": [-0.14, 0.45]}, "lowest_sites_found": [{"what": "anion vacancy", "bonded_sites": ["Hf", "Hf", "Hf", "Hf"], "nearest_dopant_A": 4.0}]}, "tetragonal (P4₂/nmc)": {"search": "PET-MAD relaxed 18 starts, of which 18 kept this phase, and r²SCAN+rVV10 refined 2.", "r²SCAN+rVV10": {"a_b_c_A": [5.192, 4.984, 5.089], "angles_deg": [90.6, 89.8, 90.0], "volume_per_cation_site_A3": 32.92, "by_element": {"Y": {"coordination": 7.7, "bond_A": 2.306, "bader_charge_e": 2.26}, "Hf": {"coordination": 6.6, "bond_A": 2.134, "bader_charge_e": 2.73}, "O": {"coordination": 3.4, "bond_A": 2.142, "bader_charge_e": -1.37}}, "mean_stress_in_the_plane_GPa": -2.8, "rms_shift_from_the_pure_phase_A": 0.13, "share_of_Hf_and_Zr_with_eight_bonds_of_those_that_vacancies_allow": 0.95}, "r²SCAN": {"a_b_c_A": [5.208, 4.995, 5.119], "angles_deg": [91.2, 89.2, 90.0]}, "PBEsol": {"a_b_c_A": [5.189, 4.983, 5.085], "angles_deg": [90.6, 89.8, 90.0]}, "LDA": {"a_b_c_A": [5.142, 4.943, 5.039], "angles_deg": [90.5, 89.9, 90.0]}, "gap_eV": {"r²SCAN+rVV10": 4.91, "r²SCAN": 5.01, "PBEsol": 4.36, "LDA": 4.3, "HSE06": 6.04}, "last_filled_and_first_empty_levels'_shifts_from_the_polar_phase_eV": {"HSE06": [-0.08, 1.02]}, "lowest_sites_found": [{"what": "anion vacancy", "bonded_sites": ["Hf", "Hf", "Hf", "Hf"], "nearest_dopant_A": 4.0}]}, "non-polar orthorhombic (Pbcn)": {"search": "PET-MAD relaxed 17 starts, of which 17 kept this phase, and r²SCAN+rVV10 refined 1.", "not_found": "In r²SCAN+rVV10 it relaxed to a structure nearer to the monoclinic phase. It ended 0.15 Å rms from the pure monoclinic phase, with 0 atoms over 0.7 Å from its sites, and 24% of the way to the tetragonal phase. That end lies at +4.1 meV per formula unit from the polar phase."}, "best-oriented polar": {"search": "PET-MAD relaxed 20 starts, of which 20 kept this phase, and r²SCAN+rVV10 refined 3.", "r²SCAN+rVV10": {"a_b_c_A": [5.192, 4.984, 5.106], "angles_deg": [89.7, 89.9, 90.0], "volume_per_cation_site_A3": 33.03, "by_element": {"Y": {"coordination": 6.4, "bond_A": 2.245, "bader_charge_e": 2.23}, "Hf": {"coordination": 6.7, "bond_A": 2.122, "bader_charge_e": 2.73}, "O": {"coordination": 3.4, "bond_A": 2.125, "bader_charge_e": -1.37}}, "mean_stress_in_the_plane_GPa": -4.8}, "r²SCAN": {"a_b_c_A": [5.208, 4.995, 5.121], "angles_deg": [89.7, 89.9, 90.0]}, "PBEsol": {"a_b_c_A": [5.189, 4.983, 5.105], "angles_deg": [89.7, 89.9, 90.0]}, "LDA": {"a_b_c_A": [5.142, 4.943, 5.062], "angles_deg": [89.7, 89.9, 90.0]}, "gap_eV": {"r²SCAN+rVV10": 3.82, "r²SCAN": 3.91, "PBEsol": 3.42, "LDA": 3.37, "HSE06": 4.94}, "last_filled_and_first_empty_levels'_shifts_from_the_polar_phase_eV": {"HSE06": [0.0, 0.0]}}}, "r²SCAN+rVV10_structure_of_the_polar_phase": {"cell_A": [[10.384, 0.0, 0.0], [0.0, 9.968, 0.0], [0.012, 0.056, 10.212]], "fractional_positions": {"Y": "0.0123 0.0045 0.0036; 0.2355 0.5119 0.2576", "Hf": "0.0161 0.0097 0.4983; 0.9818 0.2439 0.2501; 0.9808 0.2411 0.7502; 0.0165 0.5100 0.0005; 0.0153 0.5103 0.5030; 0.9843 0.7410 0.2499; 0.9819 0.7392 0.7491; 0.2348 0.0141 0.2535; 0.2314 0.0059 0.7461; 0.2601 0.2317 0.9820; 0.2651 0.2401 0.5029; 0.2328 0.5093 0.7495; 0.2662 0.7414 0.9978; 0.2661 0.7444 0.5020; 0.5165 0.0084 0.0029; 0.5176 0.0066 0.5034; 0.5014 0.2356 0.2587; 0.4849 0.2406 0.7514; 0.5142 0.5106 0.9962; 0.5137 0.5128 0.4968; 0.4832 0.7442 0.2483; 0.4833 0.7408 0.7497; 0.7396 0.0074 0.2502; 0.7337 0.0086 0.7517; 0.7662 0.2428 0.0001; 0.7684 0.2420 0.5020; 0.7314 0.5124 0.2492; 0.7315 0.5091 0.7477; 0.7673 0.7377 0.9958; 0.7666 0.7418 0.4998", "O": "0.1412 0.1552 0.1275; 0.1192 0.1517 0.3750; 0.1293 0.1462 0.6227; 0.1223 0.1495 0.8662; 0.0675 0.4074 0.1770; 0.1786 0.4104 0.4479; 0.0625 0.4140 0.6884; 0.1881 0.4130 0.9386; 0.1259 0.6571 0.1217; 0.1165 0.6501 0.3789; 0.1320 0.6463 0.6255; 0.1180 0.6426 0.8730; 0.0690 0.9160 0.2025; 0.1889 0.9187 0.4374; 0.0648 0.9097 0.6786; 0.1892 0.9066 0.9215; 0.3830 0.1384 0.1271; 0.3733 0.1082 0.3758; 0.3833 0.1062 0.6248; 0.3692 0.0979 0.8734; 0.4179 0.3531 0.4064; 0.3150 0.3368 0.6832; 0.4291 0.3402 0.9308; 0.3843 0.6090 0.1221; 0.3728 0.6174 0.3801; 0.3805 0.6029 0.6258; 0.3677 0.6051 0.8732; 0.3209 0.8514 0.1728; 0.4340 0.8451 0.4284; 0.3185 0.8391 0.6790; 0.4387 0.8379 0.9308; 0.6366 0.1446 0.1279; 0.6230 0.1436 0.3803; 0.6331 0.1466 0.6281; 0.6143 0.1456 0.8789; 0.5515 0.4106 0.1765; 0.6745 0.4058 0.4247; 0.5637 0.4092 0.6751; 0.6800 0.4098 0.9274; 0.6308 0.6461 0.1242; 0.6179 0.6476 0.3737; 0.6293 0.6455 0.6224; 0.6189 0.6463 0.8724; 0.5663 0.9167 0.1845; 0.6851 0.9108 0.4309; 0.5657 0.9110 0.6815; 0.6831 0.9128 0.9341; 0.8788 0.1132 0.1316; 0.8689 0.1050 0.3778; 0.8818 0.1038 0.6250; 0.8608 0.1112 0.8717; 0.8111 0.3442 0.1813; 0.9304 0.3425 0.4301; 0.8151 0.3410 0.6783; 0.9354 0.3379 0.9332; 0.8797 0.6038 0.1240; 0.8657 0.6043 0.3734; 0.8792 0.6044 0.6243; 0.8665 0.5961 0.8728; 0.8199 0.8422 0.1740; 0.9337 0.8386 0.4326; 0.8134 0.8386 0.6801; 0.9291 0.8278 0.9224"}}, "notes_on_the_results": {"doubts": ["Of the Hf and Zr that could have eight bonds in the tetragonal cell, fewer keep them in r²SCAN (42%) than in r²SCAN+rVV10 (95%). So that cell has distorted there, and part of the difference between the functionals is one of structure."]}, "run_times": ["one phase's search with PET-MAD, and its r²SCAN+rVV10 relaxations in our DFT code, 5 runs (95 atoms): 661 to 1,658 s each on 4 vCPUs (AMD EPYC).", "one phase's search with PET-MAD, and its r²SCAN+rVV10 relaxations in our DFT code, 5 runs (95 atoms): 1,033 to 1,772 s each on 8 vCPUs (AMD EPYC).", "tighter r²SCAN+rVV10 relaxations of the phases in our DFT code, 6 runs (95 atoms): 64 to 303 s each on 8 vCPUs (AMD EPYC 9755, Intel Xeon, Intel Xeon 6975P-C).", "one phase's r²SCAN+rVV10 relaxations in our DFT code as a clamped film, with starts and steps from PET-MAD, 6 runs (95 atoms): 135 to 482 s each on 8 vCPUs (AMD EPYC 9755, Intel Xeon, Intel Xeon 6975P-C).", "r²SCAN+rVV10 single points in our DFT code, with a search for lower electronic states and Bader charges (95 atoms): 2,391 s on 8 vCPUs (AMD EPYC 9755).", "the phases, bands and saddle relaxed again in r²SCAN, in our DFT code, with steps from PET-MAD (95 atoms): 2,664 s on 8 vCPUs (AMD EPYC 9755).", "tighter r²SCAN relaxations of the phases in our DFT code (95 atoms): 337 s on 8 vCPUs (AMD EPYC 9755).", "r²SCAN single points in our DFT code, with a search for lower electronic states (95 atoms): 889 s on 8 vCPUs (AMD EPYC 9755).", "the phases, bands and saddle relaxed again in PBEsol, in our DFT code, with steps from PET-MAD (95 atoms): 2,033 s on 8 vCPUs (AMD EPYC 9755).", "tighter PBEsol relaxations of the phases in our DFT code (95 atoms): 279 s on 8 vCPUs (AMD EPYC 9755).", "PBEsol single points in our DFT code, with a search for lower electronic states (95 atoms): 215 s on 8 vCPUs (AMD EPYC 9755).", "the phases, bands and saddle relaxed again in LDA, in our DFT code, with steps from PET-MAD (95 atoms): 2,129 s on 8 vCPUs (AMD EPYC 9755).", "tighter LDA relaxations of the phases in our DFT code (95 atoms): 242 s on 8 vCPUs (AMD EPYC 9755).", "LDA single points in our DFT code, with a search for lower electronic states (95 atoms): 234 s on 8 vCPUs (AMD EPYC 9755).", "HSE06 single points in our DFT code, with a search for lower electronic states (95 atoms): 78 s on one H100."]}